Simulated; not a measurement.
{"formula": "Co2VGa", "space_group": "Fm-3m", "property": "surface energy and work function", "of": {"face": "(1 0 0)", "termination": "half a plane of Co, with VGa at 1.43 Å beneath it as cut"}, "method": {"name": "r²SCAN on a slab", "program": "dft", "known_error": "In our r²SCAN tests on four faces of Fe and Ni, work functions were 0.25 to 1.0 eV too low, and Fe's mean surface energy matched measurement; other magnets' are untested."}, "notes": ["Those differ slightly, which adds to the error of any difference between the runs, and can by itself fail a check.", "The slab was started in the crystal's magnetic order, and no other was tried at the face.", "The surface stress is rough: in our test on one face of a metal, it went from 0.8 to 1.9 N/m with the mesh and the thickness.", "The moments are sizes, for each element's outermost atoms, however deep those lie. Each is within a sphere whose radius is about 0.4 of its atom's shortest bond, so a change in that bond at the face changes the value by that alone.", "The cut leaves half of one plane on each side, and a face that ends in a whole plane can have very different values.", "The cut breaks 24.5 Co–Co (2.86 Å), 24.5 Co–Ga (2.48 Å), 24.5 Co–V (2.48 Å) and 12.2 V–Ga (2.86 Å) bonds per nm², for the two new faces together.", "The slab is bare and stoichiometric. A learned potential (PET-OMat) chose its cut and starting positions, from which r²SCAN relaxed it. A reconstruction may have been missed, and no other thickness was tried.", "The remaining notes are on the crystal's structure and ground state.", "r²SCAN can give a metal moments that are too large, or that the real one lacks, and can choose the wrong order."], "structure": {"cell": {"a": 5.718}, "sites": [["Co", "8c", 0.25, 0.25, 0.25], ["V", "4a", 0, 0, 0], ["Ga", "4b", 0.5, 0.5, 0.5]], "relaxed_in": "r²SCAN", "starting_structure": "a measured one from the Crystallography Open Database", "slab": {"atoms": 32, "thickness_A": 11.4, "surface_cell": {"a": 5.72, "b": 5.72, "gamma": 90.0}}}, "values": {"surface_energy_J_per_m2": 3.0, "work_function_eV": 4.14, "tensile_surface_stress_averaged_over_directions_N_per_m": 2.5, "outer_atoms_move_out_from_slab_middle_A": {"Co": -0.15}, "moment_within_spheres_of_topmost_atoms_μB": {"Co": 1.37}, "their_moment_within_spheres_in_the_crystal_μB": {"Co": 1.12}}, "ground_state": {"method": "r²SCAN", "program": "dft", "energy_above_hull_meV_per_atom": 0, "magnetic_order": "ferromagnetic"}, "notes_on_the_results": {"notes": ["Another cut of this face gives 2.82 J/m², as the mean of its two sides."]}, "run_times": {"this_property": ["The learned potential PET-OMat, first guess at the structure, which DFT may not use (4 atoms): 7 s on 4 vCPUs (AMD EPYC).", "The learned potential PET-OMat, screening and relaxations of candidate slabs, 3 runs (at most 96 atoms): from 22 s (1 face) to 55 s (7 faces) on 16 vCPUs, summing to 1.7 min.", "r²SCAN relaxation in a fixed cell, 4 runs (spin-polarised, cell with vacuum): from 25 s (16 atoms, 81 k-points, 4 steps) to 2.4 min (32 atoms, 54 k-points, 7 steps) on 16 vCPUs (AMD EPYC), summing to 5.9 min.", "r²SCAN single point, 8 runs (spin-polarised): from 33 s (16 atoms, 196 k-points, cell with vacuum) to 5.8 min (32 atoms, 112 k-points, cell with vacuum) on 16 vCPUs (AMD EPYC), summing to 15 min.", "r²SCAN single point, 3 runs (4 atoms, spin-polarised): from 61 s (4,508 k-points) to 2.1 min (4,620 k-points) on 4 vCPUs (AMD EPYC), summing to 4.4 min.", "r²SCAN relaxation in a fixed cell, with its SCF unconverged, 2 runs (spin-polarised, cell with vacuum): 3.5 min (16 atoms, 81 k-points) and 25 min (32 atoms, 54 k-points) on 16 vCPUs (AMD EPYC).", "r²SCAN relaxation in a fixed cell (16 atoms, 81 k-points, spin-polarised, cell with vacuum, 5 steps): 9.0 min on 16 vCPUs (AMD EPYC).", "r²SCAN relaxation in a fixed cell (32 atoms, 54 k-points, spin-polarised, cell with vacuum, 8 steps): 87 min on 32 vCPUs (AMD EPYC).", "Together these used 63 vCPU-hours.", "These runs were for 6 cuts of its faces together."]}}